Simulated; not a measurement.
{"formula": "SnSe", "space_group": "Cmcm", "property": "lattice thermal conductivity", "of": {"temperature_K": 300}, "method": {"name": "harmonic phonons by finite displacements in r²SCAN+rVV10", "program": "Our DFT code for the forces and phonopy 4.13 for the interpolation, with our own scripts for the force constants and sums", "known_error": "In our tests of r²SCAN, 11 of 136 crystals with a measured structure had an imaginary mode, and in 7 crystals whose lowest mode was at 20i to 73i cm⁻¹, VASP's lay within 9 cm⁻¹ of it."}, "notes": ["The values leave out spin–orbit coupling.", "The remaining notes are on the crystal's structure and ground state.", "A real form can lie above another if it is made at high pressure or temperature. DFT can also misrank two forms, as r²SCAN puts rutile above anatase, and hcp Co above bcc."], "caution": "Some of these results are doubtful; see the notes after them.", "structure": {"cell": {"a": 4.249, "b": 11.787, "c": 4.224}, "sites": [["Sn", "4c", 0, 0.1252, 0.25], ["Se", "4c", 0, 0.3547, 0.25]], "relaxed_in": "r²SCAN+rVV10", "starting_structure": "a measured one from the Crystallography Open Database"}, "values": {"conductivity_W_per_m_K": null}, "ground_state": {"method": "r²SCAN+rVV10", "program": "our DFT code", "energy_above_hull_meV_per_atom": 20, "magnetic_order": "none"}, "notes_on_the_results": {"notes": ["No conductivity was calculated, since the Boltzmann equation needs every phonon to be real.", "There are imaginary modes at 3 of the 6 wavevectors that were calculated. The lowest calculated mode is 64i cm⁻¹ at Γ. It has 60% of its kinetic energy on Se and 40% on Sn, and moves the atoms mostly along c. Se moves furthest. So the crystal would distort at 0 K, unless zero-point motion prevents it. Heat can make such a structure stable, which harmonic phonons can't show.", "The remaining notes are on the crystal's structure and ground state.", "The crystal lies 20 meV per atom above another structure of this formula, one from the Materials Project in space group Pnma.", "In r²SCAN+rVV10, a gap as narrow as this crystal's is often half the real one, or less."]}, "run_times": {"this_property": ["Our DFT code, r²SCAN+rVV10 single point, 7 runs (4 atoms, 512 k-points): 12 to 25 s each on 4 vCPUs (AMD EPYC), summing to 2.3 min.", "Our DFT code, r²SCAN+rVV10 single point, 14 runs (8 atoms, 256 k-points): 9 to 18 s each on 16 vCPUs (AMD EPYC), summing to 3.3 min.", "Our DFT code, r²SCAN DFPT permittivity and Born charges with their ground state (4 atoms, 420 k-points, 990-point k-mesh for the density and further k-points of its own for the field's response): 55 s on 16 vCPUs (AMD EPYC).", "phonopy, phonon spectrum and thermal properties from given force constants (4 atoms): 2 s on 4 vCPUs (Intel Xeon).", "phonopy, phonon density of states from given force constants (4 atoms): 1 s on 4 vCPUs (Intel Xeon).", "Together these used 77 vCPU-minutes."]}}